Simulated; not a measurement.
{"formula": "Y2CuSe", "space_group": "Cmcm", "property": "optical response and colour of a metal", "method": {"name": "r²SCAN", "program": "dft", "known_error": "In our tests on 21 metals, its reflectance near 633 nm missed the measured one by 4 percentage points in the median, but by 19 to 28 in copper, TiN and AuAl₂, and in an earlier test by 38 in VN."}, "notes": ["The spectrum is that of independent particles, without local fields or spin–orbit coupling. The free electrons' damping isn't calculated, but taken as 0.1 eV. The transitions between bands are smeared by 0.1 eV, and their lifetimes, which would smooth peaks and dips, are left out.", "A reflectance is a flat surface's at normal incidence, and the colour is that of its mirror reflection in daylight. They and ε are means over polarisations. The film is free-standing and has that mean ε, and the sunlight is AM1.5G. The sphere is far smaller than the wavelength, and a value for a range is a mean over photon energy. The dip is the lowest clear local minimum from 390 to 750 nm, and its place is only rough.", "r²SCAN puts the filled d bands of Cu too high, so any transitions from them begin too low, in a true metal by some tenths of an eV.", "The lowest plasmon is taken as the first energy at which ε₁ rises through zero with an ε₂ under 2, or under 5 if that zero is sharp. The strongest peak of energy loss can lie far higher. Over 8 eV ε₁ often grazes zero, so the plasmon can be many eV wide, and another zero could have counted. Its energy hasn't been tested against measurement."], "structure": {"cell": {"a": 3.974, "b": 22.745, "c": 4.076}, "sites": [["Y", "4c", 0, 0.0657, 0.25], ["Y", "4c", 0, 0.3208, 0.25], ["Cu", "4c", 0, 0.4627, 0.25], ["Se", "4c", 0, 0.1932, 0.25]], "relaxed_in": "r²SCAN", "starting_structure": "a calculated one from the Alexandria database"}, "values": {"unscreened_plasma_energy_of_free_electrons_eV": 3.0, "least_unscreened_plasma_energy_over_polarisations_eV": 1.78, "polarisation_of_plasmon_and_onset": "along a", "lowest_plasmon_eV": 14.93, "interband_onset_eV": null, "reflectance_percent": {"450 nm": 26, "550 nm": 43, "633 nm": 54, "650 nm": 56}, "permittivity_at_633_nm": {"ε1": -4.4, "ε2": 7.1}, "dip_in_reflectance": {"wavelength_nm": 440, "reflectance_percent": 25}, "interband_ε2": {"0.5 eV": 59, "0.75 eV": 36, "1 eV": 31, "1.25 eV": 26, "1.5 eV": 13, "2 eV": 6.7, "3 eV": 5.3, "5 eV": 6.7}, "plasmonic_quality_−ε1/ε2_at_633_nm": 0.62, "colour_CIELAB": {"L*": 71, "a*": 6, "b*": 21, "C*": 22}, "sunlight_absorbed_by_an_opaque_piece_percent": 46, "daylight_through_a_10_nm_film_percent": 56, "width_of_hyperbolic_range_eV": 0.0, "absorption_of_a_small_sphere_in_water_um2_per_um3": {"400 to 700 nm": 31, "700 to 1350 nm": 7.4}, "mean_interband_ε2_from_800_to_2500_nm": 31}, "ground_state": {"method": "r²SCAN", "program": "dft", "energy_above_hull_meV_per_atom": 13, "magnetic_order": "none"}, "notes_on_the_results": {"notes": ["The free electrons' plasma energy is 3.00 eV (3.6 along a, 1.8 along b and 3.3 along c). The plasmon is given for light polarised along a, where the crystal conducts best. That polarisation's ε₁ first rises through zero at 2.65 eV, but with an ε₂ of 3.6 that is too damped to count as a plasmon. With such a loss a zero counts only if its width is under a fifth of its energy, and this one's width is 0.91 eV. The lowest zero that is sharp, or has little loss, is the plasmon at 14.93 eV.", "Up to 8 eV, the mean ε₂ of the transitions between bands has local peaks of 6.7 at 5.0 eV and 6.4 at 7.4 eV. For light polarised along a, the ε₂ of the transitions between bands is already over 1 at 0.3 eV, the lowest energy that is looked at, so no onset is given. A clear window, in which it stays under 1 just above the plasmon, is looked for only where the plasmon lies under 5 eV.", "At 633 nm, by axis, ε is −5.7 + 6.3i along a, −1.3 + 8.0i along b and −6.1 + 7.1i along c. Depending on the polarisation, it reflects 60% along a, 42% along b and 61% along c, a contrast of 18 points by the unrounded values.", "Between 0.5 and 5 eV, a small sphere of it in water absorbs with its most prominent peak at 2.28 eV, where its cross-section for each volume is 42 μm² per μm³ and ε is −1.9 + 4.0i for the polarisation that absorbs most. The sphere's plasmon needs ε₁ near −3.5 and a small ε₂.", "From 0.3 eV, the lowest energy that is looked at, to 1.11 eV, ε₁ is negative for one polarisation and positive for another, and that is the widest of several such stretches. But to count as hyperbolic it has to be larger in size than ε₂ in both, and no such range is 0.05 eV wide. Within that stretch it comes nearest at 0.80 eV, where ε is −18 + 42i along a, 8.5 + 35i along b and −23 + 31i along c."]}, "run_times": {"this_property": ["r²SCAN single point with independent-particle optics (8 atoms, 432 k-points, 72 empty bands): 41 min on 4 vCPUs (AMD EPYC)."]}}